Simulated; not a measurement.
{"formula": "ScPdAl3", "space_group": "Pnma", "property": "electric field gradients and quadrupole couplings", "method": {"name": "r²SCAN", "program": "our DFT code", "known_error": "In our tests on 74 crystals, 83 quadrupole couplings of various elements lay typically 10% from the measured ones, and within 25% four times in five, though small ones can be far off."}, "notes": ["The gradients are for atoms at rest. Vzz is the tensor's principal value of largest size. A coupling is the size of eQVzz/h, for the isotope's tabulated quadrupole moment Q (Stone, IAEA, INDC(NDS)-0833, 2021). A site's number counts its element's sites in the structure's order.", "The gradient at Pd is what is left of large parts that cancel. In our repeats of gradients over 0.3 × 10²¹ V/m² that passed our other checks, our DFT code's and VASP's sizes differed by over a quarter at 3 of 36 sites of Pd and 12 of 55 of Pt."], "caution": "Some of these results are doubtful; see the notes after them.", "structure": {"cell": {"a": 8.188, "b": 4.031, "c": 10.657}, "sites": [["Sc", "4c", 0.1843, 0.25, 0.0084], ["Pd", "4c", 0.1129, 0.25, 0.36], ["Al", "4c", 0.0648, 0.25, 0.5903], ["Al", "4c", 0.3575, 0.25, 0.7108], ["Al", "4c", 0.3985, 0.25, 0.2995]], "relaxed_in": "r²SCAN", "starting_structure": "a calculated one from the Alexandria database"}, "values": {"sites": {"Sc": {"Vzz_1e21_V_per_m2": 2.06, "asymmetry": 0.4, "isotope": "45Sc", "quadrupole_coupling_size_MHz": 10.9, "highest_NQR_line_MHz": 2.31}, "Pd": {"Vzz_1e21_V_per_m2": 2.9, "asymmetry": 0.07, "isotope": "105Pd", "quadrupole_coupling_size_MHz": 46.3, "highest_NQR_line_MHz": 13.9}, "Al1": {"Vzz_1e21_V_per_m2": 1.36, "asymmetry": 0.94, "Vzz_axis": "at 50° to its shortest bond (to Pd)", "isotope": "27Al", "quadrupole_coupling_size_MHz": 4.81, "highest_NQR_line_MHz": 1.28}, "Al2": {"Vzz_1e21_V_per_m2": 1.97, "asymmetry": 0.47, "Vzz_axis": "at 82° to its shortest bond (to Pd)", "isotope": "27Al", "quadrupole_coupling_size_MHz": 6.98, "highest_NQR_line_MHz": 2.01}, "Al3": {"Vzz_1e21_V_per_m2": -3.57, "asymmetry": 0.33, "Vzz_axis": "towards a neighbouring Pd", "isotope": "27Al", "quadrupole_coupling_size_MHz": 12.6, "highest_NQR_line_MHz": 3.71}}}, "ground_state": {"method": "r²SCAN", "program": "our DFT code", "energy_above_hull_meV_per_atom": 86, "magnetic_order": "none"}, "notes_on_the_results": {"notes": ["By Löwdin's projections, Al1's p orbital along the axis of Vzz holds 0.72 electrons, and the two across it 0.81 each on average; Al2's p orbital along the axis of Vzz holds 0.74 electrons, and the two across it 0.82 each on average; Al3's p orbital along the axis of Vzz holds 0.87 electrons, and the two across it 0.72 each on average. These counts move charge from anions to cations, so they compare only between sites with like neighbours, and to about 0.03 electron. In our tests an imbalance of under 0.2 electron followed the gradient poorly.", "At Sc and Pd, a coarser mesh of k-points may change the gradient by up to a quarter, or by 0.04 × 10²¹ V/m² where it is small.", "Where the asymmetry is near 1, Vzz's sign and axis say little."]}, "run_times": {"this_property": ["Our DFT code, r²SCAN single point with electric field gradients, 2 runs (20 atoms): 11 s (264 k-points) and 13 s (560 k-points) on 16 vCPUs (AMD EPYC).", "Our DFT code, r²SCAN single point (20 atoms, 264 k-points): 15 s on 16 vCPUs (AMD EPYC).", "Together these used 10 vCPU-minutes."]}}